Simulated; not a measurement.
{"formula": "SrNi3Au2", "space_group": "P6/mmm", "property": "electric field gradients and quadrupole couplings", "method": {"name": "r²SCAN", "program": "our DFT code", "known_error": "These runs use our DFT code's usual PAW data, as the ground state did."}, "notes": ["The gradients are for atoms at rest. Vzz is the tensor's principal value of largest size. A coupling is the size of eQVzz/h, for the isotope's tabulated quadrupole moment Q (Stone, IAEA, INDC(NDS)-0833, 2021).", "Spin–orbit coupling is left out, which can move the gradients at and beside Au. In our tests it moved some heavy elements' by next to nothing, and Bi's in Bi₂Se₃ by over half.", "The gradients are those of the magnetic state, whose order, uneven filling of the orbitals or slight distortion can give a site a gradient or an asymmetry that the structure's symmetry forbids. Where it makes a site's atoms differ, the largest is given. An NQR line leaves out the hyperfine field of that order, which would split it.", "The remaining notes are on the crystal's structure and ground state.", "r²SCAN can give a metal moments that are too large, or that the real one lacks, and can choose the wrong order."], "caution": "Some of these results are doubtful; see the notes after them.", "values": {"sites": {"Sr": {"Vzz_1e21_V_per_m2": 6.75, "asymmetry": 0.0, "isotope": "87Sr", "quadrupole_coupling_size_MHz": 49.8, "highest_NQR_line_MHz": 8.29}, "Ni": {"Vzz_1e21_V_per_m2": -3.31, "asymmetry": 0.15, "isotope": "61Ni", "quadrupole_coupling_size_MHz": 12.9, "highest_NQR_line_MHz": 6.5}, "Au": {"Vzz_1e21_V_per_m2": -34.9, "asymmetry": 0.0, "Vzz_axis": "along c", "isotope": "197Au", "quadrupole_coupling_size_MHz": 461, "highest_NQR_line_MHz": 230}}}, "structure": {"cell": {"a": 5.309, "c": 4.193}, "sites": [["Sr", "1a", 0, 0, 0], ["Ni", "3g", 0.5, 0, 0.5], ["Au", "2c", "1/3", "2/3", 0]], "relaxed_in": "r²SCAN", "starting_structure": "a guess, made by putting other elements into a known structure and scaling its cell"}, "ground_state": {"method": "r²SCAN", "program": "our DFT code", "energy_above_hull_meV_per_atom": 209, "magnetic_order": "ferromagnetic"}, "notes_on_the_results": {"notes": ["By Löwdin's projections in our DFT code, Au's d orbitals hold 9.66 electrons, and dxy + dx²−y² − (dxz + dyz)/2 − dz² is +0.06, with z along the axis of Vzz. These counts move charge from anions to cations, so they compare only between sites with like neighbours, and to about 0.03 electron. A positive imbalance makes Vzz more positive, but uneven p orbitals, which aren't counted, often outweigh it.", "The gradient at Au is less sure than the known error says. Those of linear gold(I) were 11 to 38% too small, and those of square-planar gold(III) up to 1.9 mm/s off, most of all where the measured one is near zero.", "The gradient at Ni is less sure than the known error says. In our repeats of gradients over 0.3 × 10²¹ V/m² that passed our other checks, our DFT code's and VASP's sizes differed by over a quarter at 17 of 48 sites of Ni, against 4% of the sites of most other elements.", "At Sr and Ni, a coarser mesh of k-points may change the gradient by up to a quarter, or by 0.04 × 10²¹ V/m² where it is small."]}, "run_times": {"this_property": ["Our DFT code, r²SCAN single point with electric field gradients (6 atoms, 5,120 k-points, spin-polarised): 3.0 min on 4 vCPUs (Intel Xeon).", "Our DFT code, r²SCAN single point with electric field gradients on a coarser k-mesh as a check (6 atoms, 2,160 k-points, spin-polarised): 1.7 min on 4 vCPUs (Intel Xeon).", "Our DFT code, r²SCAN single point (6 atoms, 1,200 k-points, spin-polarised): 71 s on 4 vCPUs (AMD EPYC).", "Together these used 23 vCPU-minutes."]}}